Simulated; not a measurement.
{"formula": "Sr2MgSi2O7", "space_group": "P-42_1m", "property": "shifts of the vibrations at Γ with pressure", "method": {"name": "harmonic modes at Γ, from force constants by perturbation theory in r²SCAN, in cells with 2% less and more volume, with the shape and atoms relaxed", "program": "The DFT code, with our own scripts for the modes and their slopes", "known_error": "In our tests on 14 insulators without moments, half of 62 measured slopes, all under 10 cm⁻¹ per GPa, were met within 0.4, and nine in ten within 1.1."}, "notes": ["A Grüneisen parameter is −d ln ν/d ln V, and a slope is that times the frequency over the bulk modulus, both at zero pressure and 0 K.", "In our tests, two codes' Grüneisen parameters differed by up to 0.15 for lines above 170 cm⁻¹, and mostly by up to 0.4 for those from 90 to 150, and none under 90 was compared. For a line near 90 cm⁻¹ that pressure softens fast, they were −5.9 and −4.4.", "Polar modes are taken at their transverse frequencies.", "The remaining notes are on the crystal's structure and ground state.", "The gap in r²SCAN is typically 20 to 30% too narrow, by our tests."], "caution": "The crystal's structure or ground state is in some doubt; see the notes after the results.", "values": {"highest_mode_slope_cm-1_per_GPa": 8.3, "highest_mode_gruneisen_parameter": 0.78, "least_gruneisen_parameter_of_modes_from_50_cm-1": 0.12, "modes": [{"frequency_cm-1": 80, "symmetry": "B1", "allowed_in": "Raman", "gruneisen_parameter": 2.2, "slope_cm-1_per_GPa": 1.8, "kinetic_energy_and_motion": "Sr 96%"}, {"frequency_cm-1": 88, "symmetry": "E", "allowed_in": "Raman and infrared", "gruneisen_parameter": 2.5, "slope_cm-1_per_GPa": 2.4, "kinetic_energy_and_motion": "Sr 58%, O 32%"}, {"frequency_cm-1": 100, "symmetry": "A2", "allowed_in": "neither Raman nor infrared", "gruneisen_parameter": 4.6, "slope_cm-1_per_GPa": 4.9, "kinetic_energy_and_motion": "Sr 74%, O 24%"}, {"frequency_cm-1": 114, "symmetry": "A1", "allowed_in": "Raman", "gruneisen_parameter": 2.7, "slope_cm-1_per_GPa": 3.2, "kinetic_energy_and_motion": "Sr 100%"}, {"frequency_cm-1": 128, "symmetry": "E", "allowed_in": "Raman and infrared", "gruneisen_parameter": 1.3, "slope_cm-1_per_GPa": 1.8, "kinetic_energy_and_motion": "Sr 80%"}, {"frequency_cm-1": 135, "symmetry": "E", "allowed_in": "Raman and infrared", "gruneisen_parameter": 2.7, "slope_cm-1_per_GPa": 3.8, "kinetic_energy_and_motion": "Sr 47%, O 37%"}, {"frequency_cm-1": 152, "symmetry": "B1", "allowed_in": "Raman", "gruneisen_parameter": 1.5, "slope_cm-1_per_GPa": 2.5, "kinetic_energy_and_motion": "O 79%, Si 19%; turns Si₂O₇ groups"}, {"frequency_cm-1": 154, "symmetry": "A1", "allowed_in": "Raman", "gruneisen_parameter": 1.3, "slope_cm-1_per_GPa": 2.1, "kinetic_energy_and_motion": "Sr 84%"}, {"frequency_cm-1": 163, "symmetry": "B2", "allowed_in": "Raman and infrared", "gruneisen_parameter": 1.9, "slope_cm-1_per_GPa": 3.2, "kinetic_energy_and_motion": "Sr 76%, O 18%"}, {"frequency_cm-1": 168, "symmetry": "E", "allowed_in": "Raman and infrared", "gruneisen_parameter": 1.2, "slope_cm-1_per_GPa": 2.2, "kinetic_energy_and_motion": "O 51%, Si 25%"}, {"frequency_cm-1": 179, "symmetry": "A2", "allowed_in": "neither Raman nor infrared", "gruneisen_parameter": 0.32, "slope_cm-1_per_GPa": 0.6, "kinetic_energy_and_motion": "O 57%, Sr 25%, Si 18%; turns Si₂O₇ groups"}, {"frequency_cm-1": 195, "symmetry": "E", "allowed_in": "Raman and infrared", "gruneisen_parameter": 0.9, "slope_cm-1_per_GPa": 1.9, "kinetic_energy_and_motion": "O 78%, Si 17%"}, {"frequency_cm-1": 203, "symmetry": "A1", "allowed_in": "Raman", "gruneisen_parameter": 1.58, "slope_cm-1_per_GPa": 3.4, "kinetic_energy_and_motion": "O 60%, Si 34%; shifts Si₂O₇ groups"}, {"frequency_cm-1": 203, "symmetry": "B1", "allowed_in": "Raman", "gruneisen_parameter": 0.33, "slope_cm-1_per_GPa": 0.7, "kinetic_energy_and_motion": "Mg 58%, O 38%"}, {"frequency_cm-1": 206, "symmetry": "E", "allowed_in": "Raman and infrared", "gruneisen_parameter": 2.11, "slope_cm-1_per_GPa": 4.6, "kinetic_energy_and_motion": "Sr 45%, O 42%"}, {"frequency_cm-1": 212, "symmetry": "B2", "allowed_in": "Raman and infrared", "gruneisen_parameter": 1.52, "slope_cm-1_per_GPa": 3.4, "kinetic_energy_and_motion": "Sr 60%, O 25%"}, {"frequency_cm-1": 222, "symmetry": "E", "allowed_in": "Raman and infrared", "gruneisen_parameter": 0.85, "slope_cm-1_per_GPa": 2.0, "kinetic_energy_and_motion": "O 75%, Mg 19%"}, {"frequency_cm-1": 245, "symmetry": "A1", "allowed_in": "Raman", "gruneisen_parameter": 1.56, "slope_cm-1_per_GPa": 4.0, "kinetic_energy_and_motion": "O 82%; bends Si₂O₇ groups"}, {"frequency_cm-1": 252, "symmetry": "A2", "allowed_in": "neither Raman nor infrared", "gruneisen_parameter": 1.03, "slope_cm-1_per_GPa": 2.7, "kinetic_energy_and_motion": "O 100%; bends Si₂O₇ groups"}, {"frequency_cm-1": 257, "symmetry": "B2", "allowed_in": "Raman and infrared", "gruneisen_parameter": 1.37, "slope_cm-1_per_GPa": 3.7, "kinetic_energy_and_motion": "O 76%; bends Si₂O₇ groups"}, {"frequency_cm-1": 280, "symmetry": "B1", "allowed_in": "Raman", "gruneisen_parameter": 0.82, "slope_cm-1_per_GPa": 2.4, "kinetic_energy_and_motion": "O 98%; bends Si₂O₇ groups"}, {"frequency_cm-1": 294, "symmetry": "B2", "allowed_in": "Raman and infrared", "gruneisen_parameter": 0.62, "slope_cm-1_per_GPa": 1.9, "kinetic_energy_and_motion": "Mg 47%, O 33%"}, {"frequency_cm-1": 307, "symmetry": "A1", "allowed_in": "Raman", "gruneisen_parameter": 0.81, "slope_cm-1_per_GPa": 2.6, "kinetic_energy_and_motion": "O 94%; bends Si₂O₇ groups"}, {"frequency_cm-1": 315, "symmetry": "E", "allowed_in": "Raman and infrared", "gruneisen_parameter": 1.01, "slope_cm-1_per_GPa": 3.4, "kinetic_energy_and_motion": "O 87%; bends Si₂O₇ groups"}, {"frequency_cm-1": 353, "symmetry": "E", "allowed_in": "Raman and infrared", "gruneisen_parameter": 0.68, "slope_cm-1_per_GPa": 2.5, "kinetic_energy_and_motion": "O 56%, Mg 34%; bends Si₂O₇ groups"}, {"frequency_cm-1": 364, "symmetry": "B2", "allowed_in": "Raman and infrared", "gruneisen_parameter": 0.86, "slope_cm-1_per_GPa": 3.3, "kinetic_energy_and_motion": "O 80%, Si 16%; bends Si₂O₇ groups"}, {"frequency_cm-1": 386, "symmetry": "E", "allowed_in": "Raman and infrared", "gruneisen_parameter": 0.49, "slope_cm-1_per_GPa": 2.0, "kinetic_energy_and_motion": "O 55%, Mg 41%"}, {"frequency_cm-1": 436, "symmetry": "A2", "allowed_in": "neither Raman nor infrared", "gruneisen_parameter": 0.62, "slope_cm-1_per_GPa": 2.9, "kinetic_energy_and_motion": "O 62%, Si 38%; bends Si₂O₇ groups"}, {"frequency_cm-1": 443, "symmetry": "B1", "allowed_in": "Raman", "gruneisen_parameter": 0.12, "slope_cm-1_per_GPa": 0.6, "kinetic_energy_and_motion": "O 71%, Si 28%; bends Si₂O₇ groups"}, {"frequency_cm-1": 460, "symmetry": "E", "allowed_in": "Raman and infrared", "gruneisen_parameter": 0.44, "slope_cm-1_per_GPa": 2.1, "kinetic_energy_and_motion": "O 71%, Si 24%; bends Si₂O₇ groups"}, {"frequency_cm-1": 469, "symmetry": "A1", "allowed_in": "Raman", "gruneisen_parameter": 0.67, "slope_cm-1_per_GPa": 3.3, "kinetic_energy_and_motion": "O 98%; bends Si₂O₇ groups"}, {"frequency_cm-1": 470, "symmetry": "A2", "allowed_in": "neither Raman nor infrared", "gruneisen_parameter": 0.84, "slope_cm-1_per_GPa": 4.2, "kinetic_energy_and_motion": "O 99%; bends Si₂O₇ groups"}, {"frequency_cm-1": 484, "symmetry": "B2", "allowed_in": "Raman and infrared", "gruneisen_parameter": 0.78, "slope_cm-1_per_GPa": 4.0, "kinetic_energy_and_motion": "O 88%; bends Si₂O₇ groups"}, {"frequency_cm-1": 502, "symmetry": "E", "allowed_in": "Raman and infrared", "gruneisen_parameter": 0.8, "slope_cm-1_per_GPa": 4.2, "kinetic_energy_and_motion": "O 69%, Si 18%; bends Si₂O₇ groups"}, {"frequency_cm-1": 503, "symmetry": "B1", "allowed_in": "Raman", "gruneisen_parameter": 1.66, "slope_cm-1_per_GPa": 8.8, "kinetic_energy_and_motion": "O 52%, Mg 39%; stretches Mg–O"}, {"frequency_cm-1": 567, "symmetry": "E", "allowed_in": "Raman and infrared", "gruneisen_parameter": 0.99, "slope_cm-1_per_GPa": 5.9, "kinetic_energy_and_motion": "O 55%, Mg 29%, Si 16%; bends Si₂O₇ groups"}, {"frequency_cm-1": 588, "symmetry": "A1", "allowed_in": "Raman", "gruneisen_parameter": 0.63, "slope_cm-1_per_GPa": 3.9, "kinetic_energy_and_motion": "O 71%, Si 29%; bends Si₂O₇ groups"}, {"frequency_cm-1": 600, "symmetry": "E", "allowed_in": "Raman and infrared", "gruneisen_parameter": 0.98, "slope_cm-1_per_GPa": 6.2, "kinetic_energy_and_motion": "O 64%, Mg 22%; bends Si₂O₇ groups"}, {"frequency_cm-1": 609, "symmetry": "B2", "allowed_in": "Raman and infrared", "gruneisen_parameter": 0.79, "slope_cm-1_per_GPa": 5.1, "kinetic_energy_and_motion": "O 73%; bends Si₂O₇ groups"}, {"frequency_cm-1": 649, "symmetry": "A1", "allowed_in": "Raman", "gruneisen_parameter": 0.51, "slope_cm-1_per_GPa": 3.5, "kinetic_energy_and_motion": "Si 51%, O 49%; stretches Si–O symmetrically"}, {"frequency_cm-1": 666, "symmetry": "B2", "allowed_in": "Raman and infrared", "gruneisen_parameter": 0.56, "slope_cm-1_per_GPa": 4.0, "kinetic_energy_and_motion": "Si 53%, O 46%; stretches Si–O symmetrically"}, {"frequency_cm-1": 841, "symmetry": "E", "allowed_in": "Raman and infrared", "gruneisen_parameter": 0.54, "slope_cm-1_per_GPa": 4.8, "kinetic_energy_and_motion": "O 86%; stretches Si–O"}, {"frequency_cm-1": 901, "symmetry": "A1", "allowed_in": "Raman", "gruneisen_parameter": 0.43, "slope_cm-1_per_GPa": 4.1, "kinetic_energy_and_motion": "O 79%, Si 21%; stretches Si–O symmetrically"}, {"frequency_cm-1": 903, "symmetry": "B2", "allowed_in": "Raman and infrared", "gruneisen_parameter": 0.45, "slope_cm-1_per_GPa": 4.3, "kinetic_energy_and_motion": "O 77%, Si 23%; stretches Si–O symmetrically"}, {"frequency_cm-1": 918, "symmetry": "B1", "allowed_in": "Raman", "gruneisen_parameter": 0.52, "slope_cm-1_per_GPa": 5.1, "kinetic_energy_and_motion": "O 59%, Si 40%; stretches Si–O antisymmetrically"}, {"frequency_cm-1": 924, "symmetry": "E", "allowed_in": "Raman and infrared", "gruneisen_parameter": 0.5, "slope_cm-1_per_GPa": 4.9, "kinetic_energy_and_motion": "O 57%, Si 43%; stretches Si–O antisymmetrically"}, {"frequency_cm-1": 969, "symmetry": "E", "allowed_in": "Raman and infrared", "gruneisen_parameter": 0.6, "slope_cm-1_per_GPa": 6.1, "kinetic_energy_and_motion": "O 62%, Si 38%; stretches Si–O antisymmetrically"}, {"frequency_cm-1": 985, "symmetry": "A2", "allowed_in": "neither Raman nor infrared", "gruneisen_parameter": 0.47, "slope_cm-1_per_GPa": 4.9, "kinetic_energy_and_motion": "O 58%, Si 41%; stretches Si–O antisymmetrically"}, {"frequency_cm-1": 991, "symmetry": "A1", "allowed_in": "Raman", "gruneisen_parameter": 0.53, "slope_cm-1_per_GPa": 5.5, "kinetic_energy_and_motion": "O 55%, Si 45%; stretches Si–O antisymmetrically"}, {"frequency_cm-1": 994, "symmetry": "B2", "allowed_in": "Raman and infrared", "gruneisen_parameter": 0.52, "slope_cm-1_per_GPa": 5.4, "kinetic_energy_and_motion": "O 53%, Si 47%; stretches Si–O antisymmetrically"}, {"frequency_cm-1": 1007, "symmetry": "E", "allowed_in": "Raman and infrared", "gruneisen_parameter": 0.78, "slope_cm-1_per_GPa": 8.3, "kinetic_energy_and_motion": "O 78%, Si 22%; stretches Si–O antisymmetrically"}], "bulk_modulus_GPa": 95, "percent_change_of_axes_for_1_percent_of_volume": {"a": 0.31, "c": 0.39}}, "measured": ["Measured: bulk modulus 107 GPa (high-pressure synchrotron X-ray diffraction)."], "structure": {"cell": {"a": 8.013, "c": 5.163}, "sites": [["Sr", "4e", 0.1653, 0.6653, 0.492], ["Mg", "2a", 0, 0, 0], ["Si", "4e", 0.3613, 0.8613, 0.0561], ["O", "2c", 0, 0.5, 0.8369], ["O", "4e", 0.3601, 0.8601, 0.7454], ["O", "8f", 0.0794, 0.1899, 0.8019]], "relaxed_in": "r²SCAN", "starting_structure": "a measured one from the Crystallography Open Database"}, "ground_state": {"method": "r²SCAN", "program": "dft", "energy_above_hull_meV_per_atom": 0, "magnetic_order": "none"}, "notes_on_the_results": {"notes": ["A separate calculation of its harmonic spectrum, by frozen waves, found no imaginary mode at its own wavevectors.", "The remaining notes are on the crystal's structure and ground state.", "Learned potentials relaxed some other structures of this formula and put them higher, and DFT didn't calculate them, so one may still be lower."]}, "run_times": {"this_property": ["r²SCAN relaxation in a fixed cell, 5 runs (24 atoms, 175 k-points): from 15 s (2 steps) to 32 s (5 steps) on 16 vCPUs (AMD EPYC), summing to 1.9 min.", "r²SCAN DFPT Γ-point phonons with their ground state, 3 runs (24 atoms, 24 k-points): 38 to 47 s each on 16 vCPUs (AMD EPYC), summing to 2.1 min.", "Together these used 64 vCPU-minutes."]}}